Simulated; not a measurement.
{"material": "amorphous SiO₂/largely crystalline HfO₂ with an oxide layer of 50% Al and 50% Sn", "family": "dipole layers between amorphous silica and largely crystalline hafnia", "design": {"dopant": "Al", "codopant": "Sn", "share": 50}, "added_cations_1e14_per_cm2": {"Al": 3.63, "Sn": 3.63}, "method": "Learned potentials made this structure. NEP89 quenched the two films, and PET-MAD relaxed them, and then, with every mass set to 25 u, melted the middle of the stack at 5000 K, held it at 3200 K for 4.5 ps, cooled it to 1400 K in 9 ps and then to 100 K, and relaxed it. r²SCAN at 500 eV (PAW, Γ point, dipole correction) then relaxed it for up to 12 steps, towards 0.12 eV/Å. Atoms tagged 0 stayed where the potentials put them, and those tagged 2 moved as one body. The undoped stacks' and crystalline oxides' values were calculated beforehand in the DFT code, with the same PAW files. A threshold shift is the vacuum step of a blank, which is the same stack with a layer of HfO₂, less this stack's.", "check_against_measurements": "This method missed its check: for six elements, differences between mean shifts were 0.32 V off, where 0.25 was allowed and predicting no change gives 0.44. That supports a large change's direction, and not its size. The other quantities are unchecked. Measured with Al alone, in other stacks: +40 mV for each 10¹⁴/cm² (Suarez-Segovia et al., IEEE Electron Device Letters), and +0.12 V for 0.56 nm of its oxide (Zheng et al., IEEE Transactions on Electron Devices, 2022). No measured shift was compared for Sn.", "limits": "There is no silicon channel, gate metal or fixed charge, and the layer was put at the interface by hand. The potentials have no explicit long-range electrostatics. PET-MAD's energies favour large dipoles more than r²SCAN's do, so it probably exaggerates differences between layers. The slab's free faces can set its gap. The melt's height is fixed by an assumed volume for each oxide, which the added thickness mostly repeats.", "note": "This is one small glass. Its step scatters from glass to glass by 0.6 to 1.2 V, depending on the layer, so only the mean of many is a prediction. A state's shares are as the DFT code divides it among the atoms, and another division would give other shares.", "zero_of_the_shifts": "The blank only adds HfO₂ to HfO₂, which should shift nothing, yet its vacuum step lies 0.26 ± 0.05 V from that of the stack with no layer, for an unknown cause. So the zero of these shifts is unsure by about that much, and those from the blank were mostly more negative than the measured ones.", "threshold_shift_of_all_cells_V": {"mean": 0.034, "standard_error": 0.079, "cells": 118, "mean_from_the_stack_with_no_layer": 0.298}, "r2SCAN": {"vacuum_step_hafnia_less_silica_eV": -0.719, "slab_gap_eV": 2.559, "highest_filled_state_shares": {"Si": 0.0, "O": 0.96, "Hf": 0.04, "Al": 0.0, "Sn": 0.0}, "lowest_empty_state_shares": {"Si": 0.02, "O": 0.6, "Hf": 0.09, "Al": 0.03, "Sn": 0.26}, "threshold_shift_V": -0.897, "largest_force_left_eV_per_angstrom": 0.082, "dopants": {"Al": {"effective_coordination_number": 4.3, "oxygen_bond_angstrom": 1.811, "share_of_its_oxygens_on_Si": 0.22, "share_of_its_oxygens_on_Hf": 0.67}, "Sn": {"effective_coordination_number": 5.04, "oxygen_bond_angstrom": 2.021, "share_of_its_oxygens_on_Si": 0.26, "share_of_its_oxygens_on_Hf": 0.63}}, "Si_O_Si_bridges": 42, "oxygens_on_one_Si": 12, "O_O_bonds": 0}, "structure_from_the_learned_potentials": {"cell_angstrom": [10.5, 10.5, 29.0], "elements": "Si O Si O O O O O O Si O O O O Si Si O Si O Si O O O O Si O Si Si O O Si O O Si Si Si O O O Si O Si O O O Si Si Si Si O O O O O O O O O O O Si Si O O Si O O Si O O O O Hf O O O O O O O O O O O Hf Hf Hf O Hf O O O O O Hf Hf O O Hf O Hf O O O Hf O O O O Hf Hf O O Hf O O O O Hf Hf O O Hf Hf O O Hf O O Hf O O O Hf Hf O O O Hf O Hf O Hf O O O O Al O O O O Al O Sn Sn O Al O Al O Sn O Sn O O", "tags": "1110101011001010111000011000011000001001101011011110011011100010000111001111212221121112122211122121222212112221222121112112111221111221122122221111111111111111111111", "positions_angstrom": [[6.803, 9.098, 11.009], [0.041, 0.834, 10.497], [3.058, 9.736, 11.572], [9.895, 1.526, 6.25], [6.27, 9.811, 12.336], [2.95, 8.216, 5.528], [3.434, 8.779, 12.889], [3.954, 6.67, 8.952], [1.126, 4.292, 13.019], [10.419, 3.23, 12.989], [7.539, 0.433, 5.481], [5.524, 9.154, 5.452], [1.266, 7.077, 11.935], [8.316, 4.594, 7.893], [0.216, 0.404, 12.09], [4.426, 3.384, 8.775], [7.368, 5.283, 15.071], [7.195, 4.582, 9.021], [2.028, 2.448, 10.499], [0.412, 2.685, 6.792], [1.203, 8.597, 7.439], [1.874, 0.763, 8.417], [1.94, 2.366, 6.376], [7.22, 6.063, 9.679], [8.067, 6.376, 11.026], [10.326, 4.081, 6.228], [7.068, 9.426, 5.923], [8.041, 10.284, 8.522], [0.317, 2.795, 8.421], [5.638, 8.476, 10.061], [4.188, 4.753, 16.693], [9.375, 7.399, 7.473], [2.1, 6.208, 7.022], [9.219, 7.242, 5.856], [4.06, 9.236, 6.182], [2.875, 1.327, 7.227], [4.128, 3.267, 17.352], [3.12, 4.274, 8.447], [8.546, 5.795, 5.53], [7.856, 3.687, 11.69], [9.521, 3.418, 14.37], [1.636, 7.568, 6.249], [7.779, 7.883, 11.483], [5.764, 4.244, 8.422], [7.462, 3.46, 10.157], [3.444, 2.278, 11.296], [8.265, 1.59, 6.358], [4.289, 8.242, 9.21], [0.532, 6.799, 10.557], [4.552, 2.943, 10.325], [7.638, 10.131, 10.066], [0.289, 7.352, 5.323], [3.415, 0.221, 6.183], [9.626, 6.049, 10.802], [3.152, 8.91, 10.196], [9.588, 9.929, 8.187], [7.12, 2.838, 12.827], [3.737, 0.668, 11.458], [0.635, 1.769, 12.884], [7.849, 1.303, 7.937], [10.303, 8.498, 8.236], [2.657, 5.803, 8.496], [1.466, 5.933, 9.57], [7.112, 9.356, 7.555], [8.732, 4.411, 6.349], [4.313, 8.902, 7.733], [8.168, 8.371, 5.321], [1.004, 1.711, 9.466], [1.494, 9.845, 12.082], [0.096, 8.164, 9.78], [4.19, 2.051, 7.873], [7.878, 3.098, 5.856], [7.202, 6.976, 15.958], [1.119, 4.643, 15.634], [0.613, 5.795, 20.032], [2.623, 8.378, 19.23], [0.742, 4.242, 23.678], [4.178, 0.859, 19.835], [4.243, 4.243, 23.678], [0.743, 9.492, 23.678], [9.495, 1.833, 21.669], [8.263, 10.223, 17.249], [4.789, 10.475, 14.834], [7.743, 9.491, 23.678], [9.686, 9.788, 15.102], [1.385, 6.6, 15.98], [2.437, 5.877, 19.254], [4.244, 9.491, 23.678], [4.056, 9.511, 18.466], [5.994, 9.809, 21.858], [5.992, 1.836, 21.669], [9.494, 9.808, 21.858], [0.753, 9.801, 16.898], [9.698, 10.123, 13.063], [7.465, 3.404, 14.69], [2.492, 8.341, 23.249], [4.24, 7.051, 23.616], [7.902, 5.646, 20.03], [9.494, 3.092, 23.251], [9.613, 4.846, 17.589], [4.244, 5.676, 22.148], [7.745, 4.242, 23.679], [7.746, 7.05, 23.619], [4.245, 1.802, 23.625], [6.152, 5.589, 19.092], [2.493, 4.56, 21.86], [0.701, 8.253, 14.673], [2.988, 0.702, 17.569], [9.494, 4.556, 21.856], [5.994, 3.091, 23.252], [9.494, 8.34, 23.249], [6.296, 3.625, 19.105], [0.743, 7.05, 23.622], [4.245, 0.429, 22.153], [2.488, 7.087, 21.664], [4.343, 5.843, 19.912], [0.744, 1.801, 23.624], [5.827, 0.874, 17.603], [10.162, 3.284, 16.488], [9.485, 6.267, 18.972], [2.495, 1.839, 21.67], [0.784, 7.106, 17.806], [7.712, 9.254, 18.8], [2.493, 3.093, 23.253], [1.046, 0.356, 19.819], [5.778, 8.752, 18.892], [2.298, 1.948, 19.34], [5.995, 4.559, 21.86], [5.994, 7.084, 21.666], [6.026, 1.766, 19.542], [8.751, 8.014, 15.549], [2.388, 3.889, 19.343], [7.515, 0.466, 19.9], [7.745, 0.426, 22.151], [0.743, 5.678, 22.148], [2.555, 1.905, 15.33], [8.264, 2.56, 16.494], [7.744, 1.8, 23.62], [0.745, 0.428, 22.152], [7.586, 7.059, 17.973], [7.746, 5.675, 22.149], [9.497, 7.084, 21.666], [5.993, 8.341, 23.248], [2.495, 9.812, 21.861], [5.523, 5.63, 17.101], [9.518, 8.413, 19.233], [10.444, 1.185, 15.537], [7.322, 1.031, 16.435], [3.592, 2.936, 12.74], [7.712, 0.163, 14.872], [6.073, 2.18, 15.419], [7.594, 5.257, 12.111], [1.389, 0.957, 16.543], [0.925, 2.259, 17.717], [2.536, 3.65, 14.225], [4.095, 8.55, 14.857], [6.057, 8.217, 14.748], [6.372, 9.966, 14.034], [9.449, 3.374, 11.731], [1.738, 7.997, 13.26], [2.953, 5.751, 17.223], [0.814, 9.122, 18.746], [4.071, 4.548, 15.089], [4.369, 1.59, 16.205], [3.704, 8.625, 16.749], [2.817, 7.025, 14.549]]}, "structure_after_r2SCAN": {"cell_angstrom": [10.5, 10.5, 29.0], "elements": "Si O Si O O O O O O Si O O O O Si Si O Si O Si O O O O Si O Si Si O O Si O O Si Si Si O O O Si O Si O O O Si Si Si Si O O O O O O O O O O O Si Si O O Si O O Si O O O O Hf O O O O O O O O O O O Hf Hf Hf O Hf O O O O O Hf Hf O O Hf O Hf O O O Hf O O O O Hf Hf O O Hf O O O O Hf Hf O O Hf Hf O O Hf O O Hf O O O Hf Hf O O O Hf O Hf O Hf O O O O Al O O O O Al O Sn Sn O Al O Al O Sn O Sn O O", "tags": "1110101011001010111000011000011000001001101011011110011011100010000111001111212221121112122211122121222212112221222121112112111221111221122122221111111111111111111111", "positions_angstrom": [[6.807, 9.063, 10.998], [0.058, 0.827, 10.472], [3.076, 9.751, 11.528], [9.895, 1.526, 6.25], [6.262, 9.822, 12.288], [2.95, 8.216, 5.528], [3.469, 8.808, 12.834], [3.954, 6.67, 8.952], [1.189, 4.301, 12.9], [10.481, 3.243, 12.896], [7.539, 0.433, 5.481], [5.524, 9.154, 5.452], [1.286, 7.086, 11.921], [8.316, 4.594, 7.893], [0.234, 0.411, 12.062], [4.426, 3.384, 8.775], [7.464, 5.33, 14.99], [7.197, 4.564, 9.016], [2.047, 2.456, 10.478], [0.412, 2.685, 6.792], [1.203, 8.597, 7.439], [1.874, 0.763, 8.417], [1.94, 2.366, 6.376], [7.224, 6.027, 9.708], [8.068, 6.333, 11.055], [10.326, 4.081, 6.228], [7.068, 9.426, 5.923], [8.041, 10.284, 8.522], [0.317, 2.795, 8.421], [5.642, 8.453, 10.049], [4.248, 4.831, 16.571], [9.375, 7.399, 7.473], [2.1, 6.208, 7.022], [9.219, 7.242, 5.856], [4.06, 9.236, 6.182], [2.875, 1.327, 7.227], [4.191, 3.341, 17.207], [3.12, 4.274, 8.447], [8.546, 5.795, 5.53], [7.916, 3.608, 11.627], [9.581, 3.47, 14.266], [1.636, 7.568, 6.249], [7.736, 7.831, 11.522], [5.764, 4.244, 8.422], [7.479, 3.408, 10.108], [3.462, 2.284, 11.273], [8.265, 1.59, 6.358], [4.294, 8.237, 9.199], [0.535, 6.799, 10.556], [4.575, 2.954, 10.318], [7.666, 10.081, 10.064], [0.289, 7.352, 5.323], [3.415, 0.221, 6.183], [9.634, 6.054, 10.831], [3.15, 8.914, 10.162], [9.588, 9.929, 8.187], [7.22, 2.723, 12.756], [3.753, 0.677, 11.403], [0.686, 1.774, 12.833], [7.849, 1.303, 7.937], [10.303, 8.498, 8.236], [2.657, 5.803, 8.496], [1.46, 5.929, 9.564], [7.112, 9.356, 7.555], [8.732, 4.411, 6.349], [4.313, 8.902, 7.733], [8.168, 8.371, 5.321], [1.012, 1.718, 9.456], [1.514, 9.845, 12.062], [0.088, 8.16, 9.779], [4.19, 2.051, 7.873], [7.878, 3.098, 5.856], [7.254, 7.012, 15.877], [1.188, 4.681, 15.516], [0.678, 5.837, 19.901], [2.695, 8.458, 19.135], [0.81, 4.295, 23.539], [4.249, 0.921, 19.712], [4.311, 4.296, 23.539], [0.811, 9.545, 23.54], [9.563, 1.886, 21.53], [8.37, 10.323, 17.13], [4.814, 10.515, 14.755], [7.811, 9.544, 23.539], [9.725, 9.845, 15.092], [1.421, 6.64, 15.894], [2.508, 5.939, 19.152], [4.312, 9.544, 23.54], [4.123, 9.58, 18.362], [6.062, 9.861, 21.72], [6.06, 1.888, 21.53], [9.562, 9.861, 21.719], [0.812, 9.884, 16.796], [9.713, 10.148, 13.031], [7.516, 3.454, 14.578], [2.56, 8.394, 23.11], [4.308, 7.104, 23.477], [7.982, 5.67, 19.9], [9.562, 3.144, 23.112], [9.694, 4.98, 17.421], [4.312, 5.729, 22.009], [7.813, 4.295, 23.54], [7.814, 7.102, 23.48], [4.313, 1.854, 23.487], [6.224, 5.646, 18.984], [2.561, 4.613, 21.721], [0.737, 8.319, 14.621], [3.049, 0.771, 17.461], [9.562, 4.608, 21.717], [6.062, 3.144, 23.113], [9.562, 8.393, 23.111], [6.336, 3.681, 18.984], [0.811, 7.102, 23.484], [4.313, 0.482, 22.014], [2.556, 7.14, 21.526], [4.412, 5.886, 19.786], [0.812, 1.854, 23.486], [5.893, 0.926, 17.483], [10.211, 3.351, 16.389], [9.551, 6.347, 18.87], [2.563, 1.892, 21.532], [0.863, 7.199, 17.71], [7.792, 9.336, 18.664], [2.561, 3.146, 23.114], [1.104, 0.414, 19.695], [5.854, 8.836, 18.738], [2.363, 2.021, 19.23], [6.063, 4.612, 21.722], [6.062, 7.137, 21.528], [6.097, 1.825, 19.424], [8.801, 8.059, 15.513], [2.47, 3.95, 19.214], [7.589, 0.524, 19.769], [7.813, 0.479, 22.012], [0.811, 5.731, 22.01], [2.605, 1.963, 15.236], [8.305, 2.644, 16.391], [7.811, 1.852, 23.482], [0.813, 0.481, 22.013], [7.637, 7.129, 17.887], [7.814, 5.728, 22.01], [9.565, 7.137, 21.528], [6.061, 8.394, 23.11], [2.562, 9.865, 21.723], [5.579, 5.699, 16.999], [9.59, 8.491, 19.101], [10.487, 1.261, 15.452], [7.373, 1.112, 16.331], [3.641, 2.933, 12.712], [7.744, 0.214, 14.796], [6.115, 2.237, 15.304], [7.631, 5.163, 12.104], [1.442, 1.039, 16.442], [0.978, 2.336, 17.618], [2.584, 3.712, 14.152], [4.144, 8.584, 14.783], [6.105, 8.267, 14.69], [6.401, 10.021, 13.974], [9.518, 3.346, 11.626], [1.755, 8.063, 13.206], [3.01, 5.814, 17.116], [0.892, 9.19, 18.631], [4.122, 4.656, 14.964], [4.423, 1.645, 16.102], [3.735, 8.678, 16.661], [2.845, 7.08, 14.486]]}, "run_times": ["melt and quench of 2 cells with the learned potential PET-MAD, 64 runs (166 atoms): 2,218 to 4,771 s each on 4 vCPUs (AMD EPYC, Intel Xeon).", "r²SCAN relaxation, 128 runs (166 atoms): 93 to 1,556 s each on 16 vCPUs (AMD EPYC, Intel Xeon).", "HSE06 single point, 4 runs (166 atoms): 420 to 564 s each on 16 vCPUs (AMD EPYC)."]}